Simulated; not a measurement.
{"formula": "Na2BiAtO6", "space_group": "P2_1/c", "property": "refractive index and optical absorption", "method": {"name": "r²SCAN by independent particles, moved to HSE06's gap, without excitons, local fields, phonons or spin–orbit coupling", "program": "dft", "known_error": "In our tests on 54 crystals with direct gaps over 1.2 eV, it missed the refractive index measured below the gap by 3% on average, while Abbe numbers were about a quarter too high, and absorption near the edge was often only half the measured."}, "notes": ["If p, d or f levels of Bi and At form a band edge, spin–orbit coupling mixes them, which can brighten a weak or forbidden transition, though not one that parity forbids, and can shrink the spread between polarisations.", "The onsets share the error of HSE06's gap. In our tests on 56 compounds of Tl, Pb or Bi, HSE06 without spin–orbit coupling missed the measured gap by 0.5 eV on average, and was usually too wide.", "Coordinates of k are in the reciprocal axes of the conventional cell.", "The remaining notes are on the crystal's structure and ground state.", "Nearly all the compounds of At from which the hull is built are copies of like elements' compounds, so a missing competing phase is likelier than usual.", "Spin–orbit coupling, left out unless a result names it, is strong in At. In our r²SCAN tests it raised four astatides' formation energies by 0.2 eV per At atom, lowered KAtF₄'s by as much, and narrowed the astatides' gaps by up to 0.9 eV.", "With spin–orbit coupling a gap in r²SCAN is usually too narrow, so it needn't be nearer the real one than the gap without."], "caution": "Some of these results are doubtful; see the notes after them.", "structure": {"cell": {"a": 5.671, "b": 5.806, "c": 9.901, "beta": 125.01}, "sites": [["Na", "4e", 0.2608, 0.0467, 0.7496], ["Bi", "2a", 0, 0, 0], ["At", "2d", 0.5, 0, 0.5], ["O", "4e", 0.14, 0.0407, 0.2483], ["O", "4e", 0.2498, 0.6998, 0.0565], ["O", "4e", 0.3597, 0.1988, 0.0571]], "relaxed_in": "r²SCAN", "starting_structure": "a guess, made by putting other elements into another crystal's structure, with its cell estimated from like compounds, by learned potentials and a fit to DFT's volumes"}, "values": {"refractive_index_at_long_wavelengths": 2.62, "electronic_permittivity": 6.89, "refractive_index_at_589_nm": 3.69, "refractive_index_at_589_nm_by_polarisation": {"nearly perpendicular to the bc plane": 3.43, "at 10° from c": 3.74, "along b": 3.87}, "birefringence_at_long_wavelengths": 0.025, "birefringence_at_589_nm": 0.441, "abbe_number": null, "onset_of_direct_absorption_at_1_per_μm_eV": 1.74, "onset_above_band_gap_eV": 0.76, "onset_of_direct_absorption_at_10_per_μm_eV": 1.9, "direct_absorption_at_589_nm_per_μm": 33, "efficiency_of_an_ideal_solar_cell_0.5_μm_thick_by_direct_absorption_percent": 13.2}, "ground_state": {"method": "r²SCAN", "program": "dft", "energy_above_hull_meV_per_atom": 29, "magnetic_order": "none"}, "notes_on_the_results": {"notes": ["Every transition is moved up by 0.55 eV, which makes the least direct gap 1.73 eV, as in HSE06. The band gap in HSE06 is 0.99 eV, and without phonons nothing is absorbed between the two.", "The transition across r²SCAN's least direct gap, at the zone-boundary point k = (0.5, 0, −1), is weak: its Kane energy 2|p|²/m is 0.70 eV, as a mean over polarisations. That is summed over the 2 transitions within about 0.03 eV of the lowest. The first transition at that point whose mean Kane energy is 1 eV or more lies 1.47 eV higher.", "Some polarisation reaches 1 per μm at 1.73 eV, and at 1.86 eV all of them do, a spread of 0.13 eV. The first polarisation lies at 20° from a and the last along b, 90° apart.", "Up to 9 eV, the mean ε₂, smoothed by 0.1 eV, has peaks of 11 at 2.2 eV, 3.8 at 3.6 eV and 7.1 at 5.7 eV.", "Light of 589 nm lies above the direct gap, so the index there is the real part of a complex one, which we haven't tested and which can change fast with the wavelength. The mean index doesn't rise from 656 nm to 486, where it is 3.81 and 1.81, so it has no Abbe number.", "Sunlight (AM1.5G) offers 49.1 mA/cm² above the band gap of 0.99 eV, of which a film 500 nm thick on a mirror, with no reflection at its front, absorbs 21.2 by direct transitions. With only the radiative loss of a perfect absorber with that gap, a film's efficiency would be 13.2%. With so indirect a gap a real film also absorbs with a phonon's help, as silicon does, and could be far more efficient.", "Spin–orbit coupling, which is left out, narrows the least direct gap by 0.23 eV, and may move the onsets by as much.", "The remaining notes are on the crystal's structure and ground state.", "At its size, the gap in r²SCAN is typically 20 to 40% too narrow, by our tests, and can be under half the real one."]}, "run_times": {"this_property": ["HSE06 single point with band energies (20 atoms, 60 k-points, bands at 7 k-points): 95 s on 16 vCPUs (Intel Xeon).", "r²SCAN single point with independent-particle optics, 2 runs (20 atoms, 108 k-points): 15 s (1 k-point for the optics, 26 empty bands) and 5.3 min (59 empty bands, k·p interpolation between the k-points) on 16 vCPUs.", "Together these used 1.9 vCPU-hours."]}}